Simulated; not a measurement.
{"formula": "RbBaCu2F8", "space_group": "I-4", "property": "relaxed structure and formation energy", "method": {"name": "r²SCAN", "program": "dft", "known_error": "On oxides and halides in our tests, it missed measured formation enthalpies by 0.07 eV per atom and volumes by 1% on average. Its competing phases and elements may have used any of our builds. Put on one zero, their energies agreed within 0.13 meV per atom in nine of ten, but about one magnetic run in fifty ended in another state."}, "notes": ["The hull is built from a list of measured and predicted phases of these elements, in the same method. Most of those were relaxed by a learned potential and then loosely by DFT, which in a few left the potential's cell as it was.", "In our tests the cohesive energies of 22 transition metals missed by 0.4 eV per atom on average, and a compound carries its elements' errors in proportion.", "The states at the Fermi level are averaged over about 0.1 eV.", "A label such as Cu1 counts that element's sites, in the structure's order.", "The formation energy is relative to bcc Rb, bcc Ba, fcc Cu and F₂ molecules.", "Our list of phases has no other structure of this formula, so none was compared.", "Without a U, r²SCAN can turn an insulating oxide or halide with moments into a metal.", "r²SCAN can give a metal moments that are too large, or that the real one lacks, and can choose the wrong order."], "caution": "Some of these results are doubtful; see the notes after them.", "values": {"formation_energy_eV_per_atom": -2.538, "energy_above_hull_meV_per_atom": 109, "cohesive_energy_eV_per_atom": 4.0, "band_gap_eV": 0.0, "states_at_fermi_level_per_eV_per_atom": 0.41, "unenhanced_sommerfeld_coefficient_mJ_per_K2_per_mol_of_atoms": 0.96, "density_g_per_cm3": 4.56, "volume_Å3_per_atom": 15.24, "magnetic_order": "ferromagnetic", "kind_of_order_is_decided_in_this_method": false, "net_moment_μB_per_formula_unit": 1.0, "dimensions_of_bonding": 3, "is_polar": false, "nearest_neighbours_Å": {"Cu–F": 1.78, "Ba–F": 2.61, "Rb–F": 2.85}, "neighbours": {"Rb": "12 F (4 at 2.85, 4 at 3.13 and 4 at 3.35 Å) [4 more F at 3.89 Å]", "Ba": "8 F (4 at 2.61 and 4 at 2.73 Å)", "Cu1": "4 F at 1.78 Å [CuF₄ square]", "Cu2": "4 F at 1.86 Å [CuF₄ square]", "F1": "1 Cu at 1.78 Å, 1 Ba at 2.73 Å and 2 Rb at 3.13 and 3.35 Å", "F2": "1 Cu at 1.86 Å, 1 Ba at 2.61 Å and 1 Rb at 2.85 Å"}, "shortest_distances_of_other_pairs_Å": {"Rb–Ba": 3.93, "Rb–Cu": 3.93, "Ba–Cu": 3.93, "Cu–Cu": 3.93}, "lowest_mixture_of_other_formulas": [{"formula": "Ba2Cu3F12", "space_group": "P-1", "share_of_atoms": 0.405, "formation_energy_eV_per_atom": -2.672, "structure_is_by_analogy": true}, {"formula": "RbCuF3", "space_group": "I4/mcm", "share_of_atoms": 0.298, "formation_energy_eV_per_atom": -2.38, "structure_is_from": "the Materials Project"}, {"formula": "Ba3Cu2F12", "space_group": "Pnnm", "share_of_atoms": 0.202, "formation_energy_eV_per_atom": -3.083, "structure_is_by_analogy": true}, {"formula": "Rb2CuF5", "space_group": "P4/mmm", "share_of_atoms": 0.095, "formation_energy_eV_per_atom": -2.444, "structure_is_from": "Alexandria"}], "energy_above_that_mixture_meV_per_atom": 109}, "structure": {"cell": {"a": 5.989, "c": 10.195}, "sites": [["Rb", "2a", 0, 0, 0], ["Ba", "2c", 0, 0.5, 0.25], ["Cu", "2b", 0, 0, 0.5], ["Cu", "2d", 0, 0.5, 0.75], ["F", "8g", -0.0199, 0.2953, 0.4889], ["F", "8g", 0.1211, 0.7846, 0.7614]], "relaxed_in": "r²SCAN", "before_relaxation": {"source": "a calculated one from the Alexandria database", "space_group": "I-4", "cell": {"a": 6.064, "c": 10.583}, "sites": [["Rb", "2a", 0, 0, 0], ["Ba", "2c", 0, 0.5, 0.25], ["Cu", "2b", 0, 0, 0.5], ["Cu", "2d", 0, 0.5, 0.75], ["F", "8g", 0.0324, 0.297, 0.4836], ["F", "8g", 0.1183, 0.7831, 0.7632]]}}, "notes_on_the_results": {"notes": ["DFT reaches this structure both by itself and after a learned potential has taken the relaxation's first steps. No distortion of lower symmetry was looked for, except any that an order of spins or orbitals brings, so the crystal may be unstable against one.", "Through its 8 F, Ba shares corners with 8 Cu. Through its 4 F, each Cu shares corners with 4 Ba. That count leaves out Rb.", "The magnetic order is undecided, since the lowest states are too close to rank with confidence."]}, "run_times": {"relaxation_and_ground_state": ["The learned potential PET-MAD, first guess at the structure, which DFT may not use (12 atoms): 14 s on 4 vCPUs (Intel Xeon).", "r²SCAN single point, 11 runs (12 atoms): from 6 s (5×5×5 k-mesh, light settings) to 15 s (4×4×4 k-mesh, spin-polarised) on 4 vCPUs (AMD EPYC), summing to 1.9 min.", "r²SCAN single point, 9 runs (spin-polarised): from 11 s (24 atoms, 64 k-points, light settings) to 3.3 min (48 atoms, 144 k-points) on 16 vCPUs, summing to 7.2 min.", "r²SCAN relaxation, 5 runs (spin-polarised): from 8 s (12 atoms, 75 k-points, 7 steps) to 80 s (24 atoms, 128 k-points, 2 steps) on 16 vCPUs, summing to 3.1 min.", "r²SCAN single point with band energies, 2 runs (12 atoms, 480 k-points, spin-polarised): 90 s (bands at 29 k-points) and 2.4 min (bands at 330 k-points) on 16 vCPUs (Intel Xeon).", "Together these used 3.9 vCPU-hours."]}}